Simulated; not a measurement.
{"formula": "UCo4B", "space_group": "P6/mmm", "property": "orbital make-up of the electronic states", "method": {"name": "r²SCAN, with Löwdin's projections of the states", "program": "our DFT code", "known_error": "In our tests on 61 crystals, our DFT code and VASP agreed within 0.05 eV on a centre and 1 point on a share nine times in ten, but another choice of orbitals often changes a share by 10 to 60% of itself, and typically moves a centre by 0.1 eV, or by 0.3 for an early metal's d and 0.7 for a metal's p."}, "notes": ["Our DFT code projects the states on free atoms' orbitals, made orthogonal by Löwdin's method, and our own script averages over energy, so counts and shares are approximate.", "A shell's centre is the mean energy of the middle 80% of its filled states, over all its element's atoms, and its marks are the means around their 10% and 90% points. Its count includes its share of the bonds, so a formally empty shell has one too.", "Energies are from the Fermi level, and states are counted down to −12 eV, or −17 for U 6d and B 2p. A shell may have gaps between its marks, so its centre is a mean and needn't be a level. Weight in a distant band can pull a mark far out, and the centre too.", "In reality the 5f states of U are much changed by spin–orbit coupling and by correlation, which are left out, so their figures are only a rough guide.", "Densities of states are of both spins, and are converged to about 5%, except beside narrow peaks and in dips. Those at the Fermi level are averaged over about 0.1 eV, so beside a steep edge they take in its tail.", "The rest of the states lies in shells that aren't named, such as most elements' outer s, or in no orbital, as between the atoms. Most metals' empty p shells aren't projected on, so their neighbours' counts and shares take in part of that weight.", "The d shell of U is wide enough to take in part of the neighbours' states, so its weight in the filled states and at the Fermi level can be too high.", "The remaining notes are on the crystal's structure and ground state.", "r²SCAN puts the magnetic metals Cr, Fe and Co too low in energy beside many of their compounds, so one that has been made can seem unstable, most of all where that element is among its competing phases.", "A partly filled 5f shell has several states in r²SCAN, and a calculation can end in one that is up to 0.1 eV per atom above the lowest, with another gap and another ranking of the magnetic orders. In our tests, r²SCAN's volumes for metals with moments on uranium ran from 4% too small to 7% too large.", "DFT can miss strong correlation in the 5f bands of uranium, so the real states at the Fermi level may be quite different.", "r²SCAN can give a metal moments that are too large, or that the real one lacks, and can choose the wrong order."], "caution": "The crystal's structure or ground state is in some doubt; see the notes after the results.", "structure": {"cell": {"a": 4.927, "c": 6.821}, "sites": [["U", "1a", 0, 0, 0], ["U", "1b", 0, 0, 0.5], ["Co", "2c", "1/3", "2/3", 0], ["Co", "6i", 0.5, 0, 0.2904], ["B", "2d", "1/3", "2/3", 0.5]], "relaxed_in": "r²SCAN", "starting_structure": "a calculated one from the Materials Project"}, "values": {"filled_shells": {"U 6d": {"electrons_per_atom": 3.1, "centre_eV": -3.32, "lower_mark_eV": -6.9, "upper_mark_eV": -0.9}, "U 5f": {"electrons_per_atom": 2.9, "centre_eV": -1.14, "lower_mark_eV": -3.1, "upper_mark_eV": -0.2}, "Co 3d": {"electrons_per_atom": 7.8, "centre_eV": -2.38, "lower_mark_eV": -4.4, "upper_mark_eV": -0.7}, "B 2p": {"electrons_per_atom": 2.6, "centre_eV": -4.39, "lower_mark_eV": -6.6, "upper_mark_eV": -1.6}}, "states_at_the_fermi_level_per_eV_per_atom": 1.02, "mean_states_per_eV_per_atom_in_ranges_from_the_fermi_level": {"−1.5 to 0 eV": 1.32, "−0.3 to 0 eV": 1.07, "0 to 0.3 eV": 0.75, "0 to 1.5 eV": 1.24}, "shares_at_the_fermi_level_percent": {"Co 3d": 64, "U 5f": 18, "U 6d": 8, "B 2p": 3, "the rest": 7}, "states_at_the_fermi_level_per_eV_per_atom_of_its_element": {"U 6d": 0.47, "U 5f": 1.12, "Co 3d": 0.98, "B 2p": 0.18}}, "ground_state": {"method": "r²SCAN", "program": "our DFT code", "energy_above_hull_meV_per_atom": 12, "magnetic_order": "ferrimagnetic"}, "notes_on_the_results": {"notes": ["Within 1.5 eV of the Fermi level the density of states, per eV and atom and averaged over about 0.1 eV, is highest (2.21) at −1.45 eV. It stays above half of that from −2.98 to −0.68 eV, which reaches beyond those 1.5 eV. Within 1.5 eV of the Fermi level it is lowest (0.61) at +0.30 eV.", "The remaining notes are on the crystal's structure and ground state.", "The ground state's moments on uranium are the spins alone, without the orbital moments that spin–orbit coupling brings. The real moments on uranium, and their order, may be quite different, and in many such metals they vanish."]}, "run_times": {"this_property": ["Our DFT code, r²SCAN single point with density of states (12 atoms, 320 k-points, 2,560-point k-mesh for the density of states, spin-polarised): 48 s on 16 vCPUs (AMD EPYC)."]}}